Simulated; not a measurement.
{"formula": "Sr2SnS3F2", "space_group": "Pnma", "property": "relaxed structure and ground state", "method": {"name": "PBE0", "program": "dft", "in_general": "The crystal is relaxed with density functional theory in a plane-wave PAW code, using PBE0, a hybrid functional with a quarter of exact exchange, with spin. DFT starts from a learned potential's guess (PET-MAD or PET-OMat) where that lies near the starting structure, and from the starting structure too where the guess goes far. A few collinear magnetic orders are tried wherever a moment survives, and the relaxation keeps the starting symmetry unless such an order lowers it. All this is at 0 K, for perfectly ordered crystals, without zero-point energy, spin–orbit coupling, a Hubbard U or long-range dispersion forces. Here r²SCAN relaxes each crystal first and searches its magnetic orders. PBE0 then relaxes it again on a coarser k-mesh, and its energy is corrected to the usual mesh by the change that r²SCAN shows between the two. In HSE06, where we tested it, that leaves an error of about 2 meV per atom in an insulator, and up to 20 in a metal. Where both functionals give a crystal no moments and a gap of over 0.15 eV, and r²SCAN shows that the coarser mesh displaces its structure, that is corrected in the same way.", "caveats": ["PBE0 is meant for wide gaps. In our tests, those that it put under 5 eV were 0.5 eV too wide on average, though ZnO's and AgCl's were a little too narrow."]}, "structure": {"cell": {"a": 5.965, "b": 18.947, "c": 5.985}, "sites": [["Sr", "8d", 0.2469, 0.0731, -0.0024], ["Sn", "4c", 0.3441, 0.25, 0.5743], ["S", "4c", 0.2505, 0.25, -0.0259], ["S", "8d", 0.2568, 0.6337, -0.0144], ["F", "8d", 0.0009, 0.4998, 0.2524]], "relaxed_in": "PBE0", "starting_structure": "a measured one from the Crystallography Open Database", "before_relaxation": {"space_group": "Pnma", "cell": {"a": 5.936, "b": 18.842, "c": 5.949}, "sites": [["Sr", "8d", 0.247, 0.0736, 0.002], ["Sn", "4c", 0.335, 0.25, 0.553], ["S", "4c", 0.245, 0.25, 0.001], ["S", "8d", 0.246, 0.6338, 0.006], ["F", "8d", 0.027, 0.503, 0.232]]}}, "values": {"volume_Å3_per_atom": 21.14, "density_g_per_cm3": 4.2, "formation_energy_eV_per_atom": -2.322, "band_gap_eV": 3.99, "least_direct_gap_eV": 3.99, "magnetic_order": "none"}, "measured": ["Measured at an unlisted temperature: a = 5.936 Å, b = 18.842 Å and c = 5.949 Å (Inorganic Chemistry 45, 917, 2006; COD 4343867). The relaxed volume is 1.7% larger. In the measured cell, the relaxed fractional coordinates put every atom within 0.21 Å of its measured place."], "notes_on_the_results": {"notes": ["Relaxed Sr₂SnS₃F₂: space group Pnma, 32 atoms in the primitive cell, 21.14 Å³ per atom, 4.20 g/cm³", "Neighbours: Sr has 4 F (2 at 2.52, 1 at 2.53 and 1 at 2.54 Å) and 5 S at 3.14 to 3.35 Å [1 more S at 3.92 Å]. Sn has 4 S (2 at 2.35, 1 at 2.44 and 1 at 2.46 Å) [SnS₄, with angles of 99, 103, 110 and 140°]. S1 has 2 Sn at 2.44 and 2.46 Å (96° apart) and 2 Sr at 3.35 Å. S2 has 1 Sn at 2.35 Å and 4 Sr at 3.14 to 3.27 Å. F has 4 Sr (2 at 2.52, 1 at 2.53 and 1 at 2.54 Å). The shortest Sn–Sn distance is 3.65 Å.", "DFT ends in this structure both from the starting structure and from a learned potential's guess. Those two relaxations were in r²SCAN, from whose result PBE0 went on.", "Formation energy: −2.322 eV per atom, from fcc Sr (space group Fm-3m), grey Sn (space group Fd-3m), orthorhombic S₈ (space group Fddd) and F₂ molecules.", "Magnetism: no moments.", "r²SCAN had relaxed the crystal to 21.06 Å³ per atom.", "Band gap (PBE0): 3.99 eV, direct, at Γ. On this structure r²SCAN's gap is 2.61 eV, and direct. PBE0 is meant for wide gaps. In our tests, those that it put under 5 eV were 0.5 eV too wide on average, though ZnO's and AgCl's were a little too narrow."]}, "run_times": {"this_calculation": ["The learned potential PET-MAD, first guess at the structure, which DFT may not use (32 atoms): 13 s on 4 vCPUs (Intel Xeon).", "r²SCAN single point, 3 runs (32 atoms): from 14 s (12 k-points) to 34 s (16 k-points, spin-polarised) on 4 vCPUs (AMD EPYC), summing to 70 s.", "r²SCAN single point, 2 runs (32 atoms, 80 k-points): 16 to 18 s each on 16 vCPUs (AMD EPYC).", "r²SCAN relaxation, 2 runs (32 atoms, 5 steps): 10 s (12 k-points) and 13 s (16 k-points) on 16 vCPUs (AMD EPYC).", "PBE0 relaxation (32 atoms, 12 k-points, 6 steps): 76 s on 32 vCPUs (AMD EPYC).", "r²SCAN single point with band energies (32 atoms, 16 k-points, bands at 48 k-points): 15 s on 16 vCPUs (AMD EPYC).", "r²SCAN single point with band energies (32 atoms, 16 k-points, bands at 4 k-points): 17 s on 4 vCPUs (AMD EPYC).", "PBE0 single point with band energies (32 atoms, 18 k-points, bands at 1 k-point): 43 s on 32 vCPUs (AMD EPYC).", "Together these used 89 vCPU-minutes."]}}